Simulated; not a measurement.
{"material": "amorphous SiO₂/largely crystalline HfO₂ with an oxide layer of 50% Ba and 50% Ta", "family": "dipole layers between amorphous silica and largely crystalline hafnia", "design": {"dopant": "Ta", "codopant": "Ba", "share": 50}, "added_cations_1e14_per_cm2": {"Ba": 3.63, "Ta": 3.63}, "method": "Learned potentials made this structure. NEP89 quenched the two films, and PET-MAD relaxed them, and then, with every mass set to 25 u, melted the middle of the stack at 5000 K, held it at 3200 K for 4.5 ps, cooled it to 1400 K in 9 ps and then to 100 K, and relaxed it. r²SCAN at 500 eV (PAW, Γ point, dipole correction) then relaxed it for up to 12 steps, towards 0.12 eV/Å. Atoms tagged 0 stayed where the potentials put them, and those tagged 2 moved as one body. The undoped stacks' and crystalline oxides' values were calculated beforehand in the DFT code, with the same PAW files. A threshold shift is the vacuum step of a blank, which is the same stack with a layer of HfO₂, less this stack's.", "check_against_measurements": "This method missed its check: for six elements, differences between mean shifts were 0.32 V off, where 0.25 was allowed and predicting no change gives 0.44. That supports a large change's direction, and not its size. The other quantities are unchecked. No measured shift was compared for Ba.", "limits": "There is no silicon channel, gate metal or fixed charge, and the layer was put at the interface by hand. The potentials have no explicit long-range electrostatics. PET-MAD's energies favour large dipoles more than r²SCAN's do, so it probably exaggerates differences between layers. The slab's free faces can set its gap. The melt's height is fixed by an assumed volume for each oxide, which the added thickness mostly repeats.", "note": "This is one small glass. Its step scatters from glass to glass by 0.6 to 1.2 V, depending on the layer, so only the mean of many is a prediction. A state's shares are as the DFT code divides it among the atoms, and another division would give other shares.", "zero_of_the_shifts": "The blank only adds HfO₂ to HfO₂, which should shift nothing, yet its vacuum step lies 0.26 ± 0.05 V from that of the stack with no layer, for an unknown cause. So the zero of these shifts is unsure by about that much, and those from the blank were mostly more negative than the measured ones.", "threshold_shift_of_all_cells_V": {"mean": -0.731, "standard_error": 0.082, "cells": 128, "mean_from_the_stack_with_no_layer": -0.466}, "r2SCAN": {"vacuum_step_hafnia_less_silica_eV": 0.488, "slab_gap_eV": 3.779, "highest_filled_state_shares": {"O": 0.95, "Si": 0.0, "Hf": 0.05, "Ba": 0.0, "Ta": 0.0}, "lowest_empty_state_shares": {"O": 0.7, "Si": 0.2, "Hf": 0.0, "Ba": 0.06, "Ta": 0.03}, "threshold_shift_V": -2.393, "largest_force_left_eV_per_angstrom": 0.094, "dopants": {"Ba": {"effective_coordination_number": 5.03, "oxygen_bond_angstrom": 2.724, "share_of_its_oxygens_on_Si": 0.25, "share_of_its_oxygens_on_Hf": 0.55}, "Ta": {"effective_coordination_number": 4.6, "oxygen_bond_angstrom": 1.925, "share_of_its_oxygens_on_Si": 0.17, "share_of_its_oxygens_on_Hf": 0.61}}, "Si_O_Si_bridges": 46, "oxygens_on_one_Si": 4, "O_O_bonds": 0}, "structure_from_the_learned_potentials": {"cell_angstrom": [10.5, 10.5, 30.0], "elements": "O O O O O Si O Si O O O O Si O Si O Si O Si O O O O Si O Si Si Si O Si O O O Si O Si Si O Si Si O O Si O O Si O Si O O O O O O O Si Si O O O O Si O O O O O O Si O O Si O Hf O O O O Hf Hf O O Hf O O Hf O O Hf O Hf O O O O O Hf O Hf O O O O O O O Hf O O O Hf Hf Hf O O Hf O Hf Hf O O O Hf Hf Hf O O O O O O Hf Hf Hf O O Hf O O O O O O Hf O Ba O O Ta Ta O O Ba O Ba O O Ta O O Ba O O Ta O O", "tags": "0001011101010110011000000001011011100000001011011100110001011111101111011222212112112211212122221211222212212112211212122211112221121112111112121111111111111111111111", "positions_angstrom": [[1.98, 3.914, 8.048], [7.871, 2.614, 8.166], [5.545, 5.747, 6.67], [4.971, 7.918, 10.409], [4.013, 0.08, 6.089], [2.334, 2.125, 11.412], [3.362, 5.458, 10.389], [0.695, 4.58, 11.822], [9.98, 6.447, 5.288], [8.159, 2.587, 12.67], [4.756, 4.007, 8.437], [5.962, 1.426, 11.713], [0.583, 4.335, 8.777], [7.099, 9.238, 10.367], [3.934, 8.718, 11.347], [0.914, 9.46, 9.027], [7.845, 2.907, 6.55], [1.186, 3.063, 12.048], [2.053, 10.456, 9.57], [8.814, 4.104, 6.029], [8.344, 1.584, 5.715], [6.611, 7.559, 8.347], [1.002, 4.284, 5.634], [5.262, 9.753, 6.706], [1.362, 9.98, 6.513], [8.335, 0.04, 6.237], [10.143, 5.045, 6.128], [7.584, 1.336, 11.745], [5.351, 8.254, 6.082], [5.569, 4.545, 12.472], [8.012, 10.495, 12.528], [2.798, 0.661, 8.341], [9.767, 4.755, 12.571], [7.796, 8.935, 11.873], [3.358, 1.605, 12.548], [9.176, 7.733, 5.926], [5.084, 4.227, 6.868], [10.095, 8.07, 7.223], [2.203, 3.553, 6.46], [0.196, 9.522, 7.578], [6.27, 3.27, 6.3], [4.989, 9.603, 8.293], [4.926, 1.726, 12.97], [9.394, 0.018, 7.492], [8.38, 1.418, 10.344], [4.183, 4.113, 9.922], [2.123, 1.965, 6.155], [3.15, 6.044, 11.895], [9.184, 8.219, 11.952], [5.458, 4.094, 10.917], [6.756, 10.362, 6.577], [8.835, 9.25, 5.308], [2.873, 7.632, 11.937], [6.686, 8.342, 12.952], [10.26, 2.956, 8.95], [2.582, 0.539, 6.742], [6.294, 7.138, 6.799], [3.142, 9.652, 10.362], [7.734, 7.048, 6.118], [4.47, 5.699, 12.772], [8.381, 3.988, 10.483], [8.343, 4.134, 12.107], [7.108, 5.022, 12.638], [1.765, 5.526, 12.583], [1.462, 0.965, 10.696], [10.331, 5.324, 7.73], [3.212, 2.873, 10.289], [0.676, 4.988, 10.255], [8.743, 2.741, 9.482], [5.231, 3.27, 13.408], [3.7, 4.014, 6.051], [5.948, 8.658, 9.332], [8.89, 4.731, 20.693], [1.839, 7.344, 23.184], [5.336, 0.661, 24.712], [0.088, 0.975, 22.886], [5.335, 3.468, 24.65], [1.846, 7.586, 21.126], [8.839, 2.094, 23.18], [7.131, 3.467, 20.532], [8.858, 10.108, 20.801], [1.836, 0.662, 24.707], [5.31, 6.644, 19.194], [5.321, 10.05, 20.364], [5.34, 8.722, 24.658], [5.339, 7.346, 23.189], [2.463, 6.046, 17.494], [5.017, 5.924, 17.231], [3.589, 10.01, 24.284], [0.234, 7.571, 19.133], [0.09, 10.012, 24.282], [1.788, 4.767, 20.873], [3.588, 0.976, 22.892], [8.839, 5.909, 24.71], [5.334, 5.908, 24.712], [7.092, 8.754, 22.707], [3.39, 3.436, 20.584], [0.088, 6.228, 22.89], [8.905, 1.038, 19.314], [3.81, 5.191, 19.496], [1.837, 5.908, 24.705], [3.588, 6.229, 22.89], [1.835, 3.469, 24.645], [7.088, 6.229, 22.897], [1.802, 2.299, 21.051], [3.582, 3.498, 22.695], [0.086, 4.758, 24.274], [3.433, 7.734, 19.136], [0.088, 8.749, 22.704], [7.312, 2.259, 18.927], [0.114, 3.536, 20.45], [3.584, 4.758, 24.276], [5.337, 2.094, 23.183], [8.875, 2.235, 21.06], [7.516, 10.058, 18.498], [7.09, 10.012, 24.288], [3.43, 2.847, 18.6], [1.837, 2.093, 23.176], [7.133, 9.02, 20.504], [1.841, 8.72, 24.653], [8.837, 3.47, 24.648], [0.083, 3.5, 22.691], [1.884, 6.252, 19.542], [7.273, 8.451, 17.086], [0.203, 9.06, 20.532], [6.42, 5.116, 19.788], [7.086, 3.503, 22.697], [7.088, 0.979, 22.898], [8.84, 8.721, 24.662], [6.87, 9.717, 15.526], [5.277, 2.614, 20.998], [7.086, 4.759, 24.281], [9.008, 6.25, 19.437], [3.568, 9.068, 20.683], [8.831, 7.572, 21.031], [8.843, 0.662, 24.709], [3.355, 7.876, 16.921], [1.919, 10.077, 20.525], [5.386, 7.584, 21.031], [9.263, 8.109, 16.945], [7.265, 7.515, 19.015], [3.597, 8.752, 22.702], [0.225, 5.105, 18.947], [8.839, 7.348, 23.19], [7.037, 6.772, 15.857], [8.261, 1.476, 15.286], [2.328, 9.477, 17.401], [7.973, 4.012, 15.372], [3.774, 4.303, 17.372], [0.383, 9.187, 16.977], [4.282, 8.35, 15.061], [5.255, 8.471, 17.616], [5.169, 0.925, 18.131], [5.332, 0.79, 14.224], [0.297, 5.228, 16.293], [10.413, 10.33, 15.612], [1.275, 7.794, 15.829], [6.924, 5.012, 16.505], [10.344, 10.117, 18.637], [5.499, 3.572, 16.77], [0.606, 8.746, 13.452], [2.66, 3.917, 16.024], [10.255, 2.405, 18.851], [5.563, 9.298, 14.168], [8.231, 5.243, 17.794], [4.437, 9.593, 12.565]]}, "structure_after_r2SCAN": {"cell_angstrom": [10.5, 10.5, 30.0], "elements": "O O O O O Si O Si O O O O Si O Si O Si O Si O O O O Si O Si Si Si O Si O O O Si O Si Si O Si Si O O Si O O Si O Si O O O O O O O Si Si O O O O Si O O O O O O Si O O Si O Hf O O O O Hf Hf O O Hf O O Hf O O Hf O Hf O O O O O Hf O Hf O O O O O O O Hf O O O Hf Hf Hf O O Hf O Hf Hf O O O Hf Hf Hf O O O O O O Hf Hf Hf O O Hf O O O O O O Hf O Ba O O Ta Ta O O Ba O Ba O O Ta O O Ba O O Ta O O", "tags": "0001011101010110011000000001011011100000001011011100110001011111101111011222212112112211212122221211222212212112211212122211112221121112111112121111111111111111111111", "positions_angstrom": [[1.98, 3.914, 8.048], [7.871, 2.614, 8.166], [5.545, 5.747, 6.67], [4.971, 7.885, 10.33], [4.013, 0.08, 6.089], [2.449, 2.095, 11.428], [3.425, 5.439, 10.435], [0.776, 4.552, 11.826], [9.98, 6.447, 5.288], [8.318, 2.436, 12.654], [4.756, 4.007, 8.437], [6.089, 1.37, 11.673], [0.583, 4.335, 8.777], [7.128, 9.25, 10.272], [4.014, 8.704, 11.332], [0.914, 9.46, 9.027], [7.845, 2.907, 6.55], [1.35, 3.072, 12.102], [2.062, 10.445, 9.585], [8.814, 4.104, 6.029], [8.344, 1.584, 5.715], [6.611, 7.559, 8.347], [1.002, 4.284, 5.634], [5.262, 9.753, 6.706], [1.362, 9.98, 6.513], [8.335, 0.04, 6.237], [10.143, 5.045, 6.128], [7.701, 1.227, 11.715], [5.351, 8.254, 6.082], [5.647, 4.435, 12.485], [8.109, 10.348, 12.445], [2.798, 0.661, 8.341], [9.856, 4.679, 12.582], [7.916, 8.83, 11.698], [3.48, 1.499, 12.51], [9.176, 7.733, 5.926], [5.084, 4.227, 6.868], [10.095, 8.07, 7.223], [2.203, 3.553, 6.46], [0.196, 9.522, 7.578], [6.27, 3.27, 6.3], [4.989, 9.603, 8.293], [5.056, 1.589, 12.956], [9.394, 0.018, 7.492], [8.465, 1.336, 10.293], [4.249, 4.103, 9.948], [2.123, 1.965, 6.155], [3.25, 6.01, 11.952], [9.308, 8.13, 11.628], [5.541, 4.069, 10.906], [6.756, 10.362, 6.577], [8.835, 9.25, 5.308], [3.047, 7.604, 12.032], [6.856, 8.144, 12.754], [10.26, 2.956, 8.95], [2.582, 0.539, 6.742], [6.294, 7.138, 6.799], [3.071, 9.567, 10.407], [7.734, 7.048, 6.118], [4.533, 5.57, 12.824], [8.419, 3.912, 10.537], [8.428, 4.012, 12.181], [7.182, 4.901, 12.68], [1.803, 5.562, 12.577], [1.515, 0.996, 10.684], [10.331, 5.324, 7.73], [3.295, 2.85, 10.287], [0.727, 4.959, 10.258], [8.754, 2.707, 9.492], [5.314, 3.144, 13.38], [3.7, 4.014, 6.051], [5.954, 8.662, 9.31], [9.281, 4.295, 20.38], [2.239, 6.906, 22.883], [5.737, 0.223, 24.41], [0.489, 0.536, 22.584], [5.736, 3.03, 24.348], [2.246, 7.155, 20.817], [9.24, 1.656, 22.878], [7.528, 3.045, 20.222], [9.256, 9.675, 20.536], [2.237, 0.223, 24.405], [5.719, 6.226, 18.914], [5.724, 9.61, 20.09], [5.74, 8.283, 24.356], [5.74, 6.907, 22.887], [2.86, 5.64, 17.195], [5.39, 5.598, 16.923], [3.99, 9.572, 23.982], [0.622, 7.155, 18.815], [0.491, 9.574, 23.98], [2.193, 4.348, 20.573], [3.988, 0.537, 22.59], [9.239, 5.471, 24.408], [5.734, 5.469, 24.41], [7.493, 8.315, 22.405], [3.792, 3.027, 20.283], [0.489, 5.789, 22.588], [9.303, 0.622, 19.055], [4.229, 4.793, 19.219], [2.237, 5.47, 24.403], [3.988, 5.79, 22.588], [2.235, 3.03, 24.343], [7.488, 5.791, 22.595], [2.216, 1.879, 20.728], [3.982, 3.06, 22.393], [0.486, 4.319, 23.972], [3.834, 7.32, 18.833], [0.488, 8.31, 22.402], [7.734, 1.865, 18.595], [0.522, 3.108, 20.148], [3.985, 4.32, 23.974], [5.738, 1.656, 22.881], [9.266, 1.811, 20.757], [7.921, 9.685, 18.223], [7.49, 9.573, 23.986], [3.832, 2.482, 18.271], [2.238, 1.655, 22.874], [7.543, 8.596, 20.244], [2.242, 8.281, 24.352], [9.238, 3.032, 24.346], [0.484, 3.061, 22.389], [2.281, 5.827, 19.244], [7.65, 8.134, 16.82], [0.609, 8.625, 20.256], [6.868, 4.686, 19.389], [7.487, 3.064, 22.395], [7.489, 0.541, 22.596], [9.24, 8.282, 24.36], [7.2, 9.508, 15.324], [5.68, 2.193, 20.665], [7.487, 4.321, 23.979], [9.396, 5.822, 19.148], [3.963, 8.636, 20.397], [9.218, 7.138, 20.728], [9.244, 0.224, 24.407], [3.743, 7.523, 16.676], [2.321, 9.644, 20.251], [5.785, 7.138, 20.734], [9.648, 7.823, 16.602], [7.661, 7.129, 18.702], [3.998, 8.314, 22.4], [0.624, 4.683, 18.661], [9.24, 6.909, 22.888], [7.392, 6.493, 15.547], [8.609, 1.267, 15.331], [2.722, 9.12, 17.171], [8.36, 3.779, 15.019], [4.177, 3.931, 17.048], [0.784, 8.865, 16.728], [4.593, 8.154, 14.831], [5.638, 8.156, 17.325], [5.531, 0.514, 17.903], [5.518, 0.654, 14.19], [0.705, 4.921, 15.996], [10.808, 10.057, 15.398], [1.662, 7.463, 15.574], [7.318, 4.738, 16.194], [10.749, 9.712, 18.403], [5.942, 3.257, 16.465], [0.663, 8.414, 13.305], [3.084, 3.534, 15.687], [10.647, 1.979, 18.548], [5.842, 9.171, 14.013], [8.695, 4.937, 17.416], [4.702, 9.607, 12.419]]}, "run_times": ["melt and quench of 2 cells with the learned potential PET-MAD, 64 runs (166 atoms): 1,967 to 9,373 s each on 4 vCPUs (AMD EPYC, Intel Xeon).", "r²SCAN relaxation, 128 runs (166 atoms): 128 to 1,095 s each on 16 vCPUs (AMD EPYC, Intel Xeon).", "HSE06 single point, 4 runs (166 atoms): 546 to 1,048 s each on 16 vCPUs (AMD EPYC, Intel Xeon)."]}